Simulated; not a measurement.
{"material": "an amorphous solid of 38.7% Si₃N₄, 61.3% AlN by moles", "nominal_atomic_percent": {"Al": 15.57, "N": 54.92, "Si": 29.51}, "how_its_cells_were_made": "The learned potential PET-MAD-S 1.6 cooled 6 melts of about 102 atoms (starting temperature 3800 to 4300 K) at 83 to 94 K/ps, with its pressure corrected to DFT's, to 45% of their starting temperature, and then to 300 K in a few ps. VASP, in r²SCAN+rVV10 without spin, then relaxed each glass's atoms and volume at 0 K. Springs kept the hot anions from pairing. So fast a quench leaves more disorder than a real glass has, and the composition may really crystallise or unmix.", "cell": "Number 1 of 6. One cell's values scatter about the glass's.", "atoms_in_the_cell": {"Al": 16, "N": 56, "Si": 30}, "structure": {"method": "A learned potential's quench, last relaxed in r²SCAN+rVV10 by our DFT code.", "cubic_cell_side_angstrom": 10.36, "positions_angstrom": {"Al": [[6.12, 1.82, 0.35], [3.96, 0.38, 3.48], [1.59, 4.3, 8.79], [5.93, 4.06, 4.97], [9.95, 6.11, 9.73], [6.14, 2.53, 7.5], [2.96, 8.62, 9.71], [3.64, 8.81, 6.71], [2.14, 0.45, 5.76], [1.05, 1.62, 0.21], [7.05, 5.67, 7.39], [8.27, 7.57, 4.95], [9.29, 0.99, 8.14], [9.35, 6.7, 2.49], [7.58, 6.54, 0.23], [10.1, 8.75, 0.04]], "N": [[8.06, 9.74, 7.94], [9.3, 1.6, 6.35], [3.26, 6.53, 1.73], [2.8, 7.47, 8.29], [8.61, 6.72, 6.78], [9.46, 4.54, 5.37], [7.65, 6.19, 3.6], [5.01, 7.1, 3.65], [9.51, 9.08, 5.95], [9.28, 7.22, 0.76], [1.52, 8.68, 0.45], [3.83, 4.86, 0.02], [2.56, 4.44, 4.98], [3.87, 6.94, 6.1], [4.61, 2.43, 1.15], [5.11, 2.26, 9.0], [6.14, 6.09, 1.23], [9.47, 4.83, 2.5], [2.35, 2.66, 9.6], [6.62, 8.37, 5.64], [10.29, 7.91, 8.57], [8.9, 10.23, 0.18], [1.02, 6.49, 6.38], [7.65, 3.18, 4.38], [6.13, 0.14, 10.02], [0.6, 0.88, 8.88], [3.22, 0.06, 8.94], [8.88, 0.74, 3.67], [5.48, 6.31, 8.28], [2.34, 1.99, 6.8], [6.37, 0.91, 6.52], [1.77, 9.06, 6.44], [0.55, 2.69, 3.6], [2.12, 7.43, 4.13], [3.94, 0.02, 5.35], [6.18, 5.59, 5.77], [4.86, 2.92, 6.03], [7.21, 7.98, 9.52], [3.38, 9.29, 2.57], [7.47, 1.96, 1.59], [10.07, 2.6, 0.91], [7.58, 3.71, 7.23], [1.17, 5.42, 10.17], [5.24, 9.21, 7.83], [0.81, 0.04, 4.5], [4.54, 7.92, 10.26], [10.21, 4.41, 7.98], [8.2, 5.3, 9.38], [3.34, 2.17, 3.58], [1.16, 0.63, 1.82], [8.33, 2.23, 9.25], [5.37, 4.3, 3.25], [1.85, 4.16, 2.12], [5.73, 1.38, 3.67], [9.82, 7.74, 3.89], [3.07, 4.64, 7.62]], "Si": [[3.45, 7.58, 3.04], [3.86, 6.16, 7.72], [0.7, 8.48, 4.83], [6.04, 5.89, 2.89], [4.58, 6.35, 0.61], [1.33, 7.78, 7.52], [9.03, 8.32, 7.44], [6.63, 9.61, 6.82], [0.25, 1.08, 3.2], [8.74, 1.65, 0.49], [4.75, 2.81, 2.78], [5.62, 7.85, 8.99], [2.15, 1.35, 8.4], [9.51, 0.3, 5.26], [8.65, 3.84, 8.67], [3.97, 3.16, 10.1], [8.63, 3.11, 5.9], [7.54, 9.62, 9.7], [2.0, 9.58, 1.7], [4.89, 0.36, 8.9], [3.18, 3.48, 6.37], [5.47, 7.03, 5.3], [8.56, 4.71, 3.9], [2.38, 5.29, 0.97], [2.38, 6.18, 5.29], [9.97, 5.53, 6.64], [5.15, 1.29, 5.42], [2.14, 3.39, 3.64], [0.2, 3.64, 2.14], [7.48, 1.72, 3.27]]}}, "density": {"method": "The volume that VASP's r²SCAN+rVV10 gave after the learned potential's quench.", "known_error": "It was 4% from the measured density (root mean square) in 45 oxide glasses and dense films.", "g_per_cm3": 3.07}, "thermal_conductivity": {"method": "Calculated by the harmonic theory of Allen and Feldman, in r²SCAN+rVV10 without spin, by our plane-wave PAW DFT code. That relaxed the cell's atoms again at its volume, to 0.003 eV/Å, and found its force constants by perturbation theory, at 500 eV and Γ. They were interpolated to 4×4×4 wavevectors, with the long-ranged forces of the Born charges. A mode's diffusivity sums its couplings to the others by the heat flux, and we gave that sum's delta function a Gaussian's standard deviation of 1.7 meV, which is four spacings of the lower half of the modes. The modes have Bose–Einstein statistics, and the structure is frozen at every temperature. Anharmonicity, the long free paths of sound waves, any electrons' heat and a film's interfaces are left out.", "known_error": "It usually reads low, and it failed its check on films. For about 55 bulk oxide glasses at room temperature, it gave a median 0.8 of the measured value, and 0.65 to 1.1 for eight in ten. About a quarter of those were measured as diffusivities, which we multiplied by our own heat capacities. For 19 oxide and nitride films the median was 0.8 too, but that range was 0.5 to 1.6, and it predicted the changes between one laboratory's films no better than assuming none. In–Zn and In–Ga–Zn oxides read 0.45 to 0.75, and no oxide of Hf or Zr could be checked. Other temperatures are nearly unchecked, and the cold values can be much lower still, as Si₃N₄'s was at 100 K.", "cautions": ["Some of these results are doubtful; see the notes after them."], "at_300_k_w_per_m_k": 1.45, "along_x_y_and_z_at_300_k_w_per_m_k": [1.49, 1.41, 1.46], "by_temperature_w_per_m_k": {"100 K": 0.512, "150 K": 0.85, "200 K": 1.11, "250 K": 1.31, "300 K": 1.45, "400 K": 1.65, "500 K": 1.76, "600 K": 1.83}, "notes_on_the_results": {"cautions": ["In this cell, halving or doubling the Gaussian changes the value at 100 K by 18%."]}}, "dielectric_response": {"method": "Perturbation theory in r²SCAN+rVV10 by our DFT code, on a shifted 2×2×2 mesh, with the ions' part from the harmonic modes at Γ. One soft mode can dominate that part in a cell.", "known_error": "These weren't themselves checked against measurements. In 356 oxide cells both constants were a median 2% above those of a method in VASP, whose static constant erred by about 25% against measured oxides. That one was 1.6 to 1.8 times too high for five of nine films with much La or Zr, and only 0.4 to 0.6 of the four highest measured constants, those of Nb₂O₅, SrTa₂O₆, LaLuO₃ and a bismuth borate.", "electronic_dielectric_constant": 4.24, "static_dielectric_constant": 9.78, "mean_born_charges_e": {"Al": 2.78, "N": -2.53, "Si": 3.23}}, "run_times": ["r²SCAN+rVV10 relaxation, perturbation theory with a field and Allen–Feldman sums in our DFT code (102 atoms): 329 s on 16 vCPUs (AMD EPYC)."]}